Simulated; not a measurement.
{"formula": "Rb2HfI2Cl4", "space_group": "I4/mmm", "property": "orbital make-up of the electronic states", "method": {"name": "r²SCAN+rVV10, with Löwdin's projections of the states", "program": "our DFT code", "known_error": "In our tests on 61 crystals, our DFT code and VASP agreed within 0.05 eV on a centre and 1 point on a share nine times in ten, but another choice of orbitals often changes a share by 10 to 60% of itself, and typically moves a centre by 0.1 eV, or by 0.3 for an early metal's d and 0.7 for a metal's p."}, "notes": ["Our DFT code projects the states on free atoms' orbitals, made orthogonal by Löwdin's method, and our own script averages over energy, so counts and shares are approximate.", "A shell's centre is the mean energy of the middle 80% of its filled states, over all its element's atoms, and its marks are the means around their 10% and 90% points. Its count includes its share of the bonds, so a formally empty shell has one too.", "Energies are from the valence-band top, and states are counted down to −17 eV. A shell may have gaps between its marks, so its centre is a mean and needn't be a level. Weight in a distant band can pull a mark far out, and the centre too.", "The shares of the highest filled and the lowest empty state are means over any states that are degenerate with them. Those within 0.3 eV can differ, since a flatter band nearby can outweigh that state.", "The rest of the states lies in shells that aren't named, such as most elements' outer s, or in no orbital, as between the atoms. Most metals' empty p shells aren't projected on, so their neighbours' counts and shares take in part of that weight.", "These states are calculated without spin–orbit coupling, which would split Hf 5d, I 5p and Rb 4p.", "The remaining notes are on the crystal's structure and ground state.", "The gap of a halide in r²SCAN+rVV10 is typically 25 to 35% too narrow, by our tests.", "With spin–orbit coupling a gap in r²SCAN+rVV10 is usually too narrow, so it needn't be nearer the real one than the gap without."], "values": {"filled_shells": {"Rb 4p": {"electrons_per_atom": 6.0, "centre_eV": -9.61, "lower_mark_eV": -9.6, "upper_mark_eV": -9.5}, "Hf 5d": {"electrons_per_atom": 2.5, "centre_eV": null, "lower_mark_eV": null, "upper_mark_eV": -1.7}, "I 5p": {"electrons_per_atom": 5.4, "centre_eV": -0.89, "lower_mark_eV": -2.6, "upper_mark_eV": -0.3}, "Cl 3p": {"electrons_per_atom": 5.5, "centre_eV": -2.29, "lower_mark_eV": -3.5, "upper_mark_eV": -1.0}}, "shares_within_0.3_eV_of_the_valence_band_top_percent": {"I 5p": 71, "Cl 3p": 27, "the rest": 2}, "shares_within_0.3_eV_of_the_conduction_band_bottom_percent": {"Hf 5d": 77, "Cl 3p": 10, "I 5p": 5, "the rest": 8}, "shares_of_the_highest_filled_state_percent": {"I 5p": 72, "Cl 3p": 27, "the rest": 1}, "shares_of_the_lowest_empty_state_percent": {"Hf 5d": 77, "Cl 3p": 10, "I 5p": 5, "the rest": 8}}, "structure": {"cell": {"a": 7.471, "c": 10.726}, "sites": [["Rb", "4d", 0, 0.5, 0.25], ["Hf", "2a", 0, 0, 0], ["I", "4e", 0, 0, 0.2668], ["Cl", "8h", 0.2308, 0.2308, 0]], "relaxed_in": "r²SCAN+rVV10", "starting_structure": "a calculated one from the Alexandria database"}, "ground_state": {"method": "r²SCAN+rVV10", "program": "our DFT code", "energy_above_hull_meV_per_atom": 20, "magnetic_order": "none"}, "notes_on_the_results": {"notes": ["Part of Hf 5d lies far down, among the s bands, which pull its lower mark down to −12.9 eV, and can pull its centre too, which comes out at −3.62 eV, so neither is given as a value.", "The highest energy at which Rb 4p holds most of the states is −9.46 eV, and the next band begins 5.10 eV above that."]}, "run_times": {"this_property": ["Our DFT code, r²SCAN+rVV10 single point with density of states (9 atoms, 5×5×5 k-mesh, 11×11×11 k-mesh for the density of states): 27 s on 16 vCPUs (Intel Xeon)."]}}